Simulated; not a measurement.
{"material": "amorphous SiO₂/largely crystalline HfO₂ with an oxide layer of 75% Tm and 25% C", "family": "dipole layers between amorphous silica and largely crystalline hafnia", "design": {"dopant": "Tm", "codopant": "C", "share": 25}, "added_cations_1e14_per_cm2": {"C": 1.81, "Tm": 5.44}, "method": "Learned potentials made this structure. NEP89 quenched the two films, and PET-MAD relaxed them, and then, with every mass set to 25 u, melted the middle of the stack at 5000 K, held it at 3200 K for 4.5 ps, cooled it to 1400 K in 9 ps and then to 100 K, and relaxed it. r²SCAN in our DFT code at 500 eV (PAW, Γ point, dipole correction) then relaxed it for up to 12 steps, towards 0.12 eV/Å. Atoms tagged 0 stayed where the potentials put them, and those tagged 2 moved as one body. The undoped stacks' and crystalline oxides' values were calculated beforehand in our DFT code, with the same PAW files. A threshold shift is the vacuum step of a blank, which is the same stack with a layer of HfO₂, less this stack's. The learned potential is poor for open 4f shells, so it melted Lu in place of Tm, and only the DFT relaxation tells the two apart. There Tm is trivalent, with its 4f electrons held in the core, so their levels are left out of the gap. In trials with C alone, no chain of bonds joined the silica to the hafnia in 12 of 16 cells. The shift of such a cell is that of two separate faces with the oxide between them, and not of a bonded gate stack. About half of the carbon was free CO₂.", "check_against_measurements": "This method missed its check: for six elements, differences between mean shifts were 0.32 V off, where 0.25 was allowed and predicting no change gives 0.44. That supports a large change's direction, and not its size. The other quantities are unchecked. No measured shift was compared for C. No measured shift was compared for Tm.", "limits": "There is no silicon channel, gate metal or fixed charge, and the layer was put at the interface by hand. The potentials have no explicit long-range electrostatics. PET-MAD's energies favour large dipoles more than r²SCAN's do, so it probably exaggerates differences between layers. The slab's free faces can set its gap. The melt's height is fixed by an assumed volume for each oxide, which the added thickness mostly repeats.", "note": "This is one small glass. Its step scatters from glass to glass by 0.6 to 1.2 V, depending on the layer, so only the mean of many is a prediction. A state's shares are as our DFT code divides it among the atoms, and another division would give other shares.", "caution": "Some of these results are doubtful; see the notes after them.", "zero_of_the_shifts": "The blank only adds HfO₂ to HfO₂, which should shift nothing, yet its vacuum step lies 0.26 ± 0.05 V from that of the stack with no layer, for an unknown cause. So the zero of these shifts is unsure by about that much, and those from the blank were mostly more negative than the measured ones.", "threshold_shift_of_all_cells_V": {"mean": -0.318, "standard_error": 0.092, "cells": 124, "mean_from_the_stack_with_no_layer": -0.047}, "r2SCAN": {"vacuum_step_hafnia_less_silica_eV": -0.628, "slab_gap_eV": 4.42, "highest_filled_state_shares": {"O": 0.93, "Si": 0.0, "Hf": 0.01, "Tm": 0.05, "C": 0.0}, "lowest_empty_state_shares": {"O": 0.65, "Si": 0.14, "Hf": 0.08, "Tm": 0.12, "C": 0.0}, "threshold_shift_V": -1.758, "largest_force_left_eV_per_angstrom": 0.39, "dopants": {"C": {"effective_coordination_number": 2.76, "oxygen_bond_angstrom": 1.268, "share_of_its_oxygens_on_Si": 0.33, "share_of_its_oxygens_on_Hf": 0.17}, "Tm": {"effective_coordination_number": 4.62, "oxygen_bond_angstrom": 2.172, "share_of_its_oxygens_on_Si": 0.64, "share_of_its_oxygens_on_Hf": 0.27}}, "Si_O_Si_bridges": 40, "oxygens_on_one_Si": 16, "O_O_bonds": 0}, "structure_from_the_learned_potentials": {"cell_angstrom": [10.5, 10.5, 29.0], "elements": "O Si Si Si O O O Si O O O Si Si O Si O Si Si Si O Si O O Si O O O Si Si O O O O O Si O O Si O O Si O O O O Si O O Si O O O O Si O Si O O O Si Si O O Si O O O O O O O O Hf O O Hf O O O O Hf O O Hf Hf O Hf O O O Hf O Hf O O O O O Hf O Hf O O O Hf O O Hf O O Hf Hf O O Hf O O O O Hf Hf O O O O Hf O Hf O O Hf O O O Hf O O O Hf O Hf O O Hf O O Tm Tm O Tm Tm C O O O O C O O O O Tm Tm O O", "tags": "111000111110010001101110010110011100010110000011001010110000011100100001212122111212211222111112212121112212111121222211221111222212112222221121111111111111111111111", "positions_angstrom": [[0.19, 5.673, 16.438], [6.398, 4.031, 12.818], [6.655, 6.984, 9.034], [1.159, 3.825, 5.871], [6.919, 7.622, 5.887], [6.469, 1.469, 6.108], [9.809, 4.379, 9.92], [8.118, 4.313, 10.209], [6.852, 8.766, 12.038], [7.299, 0.753, 11.146], [4.69, 9.773, 10.897], [8.874, 3.632, 6.196], [10.361, 4.846, 8.372], [10.243, 1.971, 12.7], [3.841, 4.795, 5.675], [1.033, 4.197, 7.458], [7.846, 0.888, 6.785], [7.089, 1.382, 9.665], [4.251, 0.341, 9.746], [4.77, 3.497, 5.276], [0.564, 5.742, 14.869], [10.257, 0.473, 10.545], [8.858, 10.21, 12.89], [8.081, 8.376, 6.77], [1.217, 0.791, 8.108], [7.742, 4.173, 11.799], [1.856, 8.238, 7.288], [1.886, 0.174, 16.367], [0.747, 10.301, 9.412], [8.982, 2.022, 6.49], [10.392, 9.069, 8.74], [1.056, 7.156, 14.304], [5.695, 7.399, 10.266], [4.196, 8.057, 12.559], [2.26, 1.358, 7.005], [3.602, 4.779, 7.274], [3.718, 9.927, 8.498], [7.249, 10.281, 12.494], [2.317, 4.683, 5.082], [7.59, 2.92, 9.603], [3.745, 3.089, 11.16], [7.567, 8.204, 8.33], [1.594, 2.268, 5.856], [10.159, 4.002, 5.245], [4.715, 6.122, 5.353], [6.066, 3.047, 6.159], [2.022, 3.659, 18.28], [5.521, 1.215, 9.302], [0.318, 7.854, 7.764], [0.245, 6.421, 8.537], [1.967, 9.726, 10.308], [8.157, 9.908, 6.229], [2.402, 3.59, 11.83], [4.162, 3.597, 8.216], [6.232, 0.145, 13.668], [5.377, 8.373, 11.509], [7.372, 3.883, 5.634], [3.384, 2.216, 7.817], [7.768, 0.681, 8.371], [3.17, 9.232, 7.122], [5.41, 7.195, 6.363], [3.998, 3.893, 9.76], [7.507, 5.685, 9.567], [10.19, 0.463, 12.202], [5.585, 6.609, 7.878], [2.811, 0.039, 6.228], [3.494, 1.442, 10.784], [9.612, 7.793, 6.643], [8.996, 4.578, 7.519], [4.389, 8.449, 6.431], [5.712, 3.369, 7.731], [6.553, 2.813, 13.99], [4.306, 0.121, 23.489], [9.672, 1.92, 20.073], [5.779, 0.122, 22.104], [3.375, 3.651, 19.776], [3.014, 8.878, 23.861], [8.299, 7.12, 21.91], [7.179, 8.939, 20.28], [7.159, 5.354, 20.261], [0.652, 1.97, 18.491], [8.302, 3.621, 21.911], [7.261, 0.125, 18.283], [4.307, 3.621, 23.492], [6.891, 5.374, 22.396], [9.984, 3.554, 18.213], [8.326, 7.13, 19.873], [5.774, 7.122, 22.102], [0.208, 1.871, 23.912], [0.207, 8.872, 23.914], [3.43, 0.171, 19.741], [5.598, 8.84, 16.333], [5.997, 1.961, 18.548], [1.957, 1.783, 20.133], [4.756, 3.604, 18.233], [3.053, 0.122, 21.903], [5.454, 8.87, 23.917], [4.448, 8.874, 19.768], [9.558, 3.621, 23.492], [1.918, 8.976, 20.19], [1.64, 5.376, 22.39], [10.138, 0.183, 18.408], [3.592, 3.399, 14.795], [7.247, 3.652, 18.339], [1.644, 1.873, 22.389], [0.523, 7.124, 22.099], [8.653, 7.646, 15.067], [6.894, 1.871, 22.397], [1.916, 5.371, 20.215], [7.921, 3.53, 15.606], [5.927, 5.321, 18.448], [0.776, 8.967, 18.468], [5.778, 3.622, 22.105], [9.66, 8.597, 19.59], [1.643, 8.874, 22.387], [0.528, 0.123, 22.098], [0.205, 5.373, 23.915], [5.452, 5.373, 23.918], [0.828, 9.386, 16.317], [8.608, 3.655, 19.771], [9.556, 7.122, 23.492], [8.305, 0.115, 21.911], [3.082, 0.004, 15.302], [4.795, 0.348, 17.996], [4.447, 5.423, 19.984], [8.601, 0.14, 19.781], [3.051, 3.624, 21.908], [9.561, 0.119, 23.491], [8.265, 5.374, 23.865], [8.268, 1.874, 23.866], [0.733, 5.22, 18.329], [3.011, 5.378, 23.861], [6.324, 2.035, 16.08], [4.518, 1.87, 20.042], [6.892, 8.872, 22.395], [3.047, 7.131, 21.906], [0.526, 3.624, 22.099], [3.015, 1.874, 23.86], [4.304, 7.124, 23.49], [5.455, 1.871, 23.918], [3.238, 7.073, 19.71], [7.074, 7.214, 18.356], [8.265, 8.871, 23.868], [5.945, 8.976, 18.358], [1.131, 1.572, 16.516], [6.232, 5.64, 16.441], [0.497, 3.811, 12.594], [5.186, 0.227, 15.5], [1.624, 4.449, 14.46], [2.794, 9.664, 12.194], [4.744, 6.895, 15.888], [2.925, 4.382, 14.979], [6.348, 5.42, 13.598], [2.27, 10.423, 18.033], [5.138, 3.416, 11.977], [0.828, 10.012, 12.917], [6.966, 2.832, 15.267], [9.651, 5.599, 19.571], [9.858, 5.133, 13.928], [4.46, 6.967, 17.992], [3.2, 5.464, 15.615], [10.237, 8.746, 14.553], [7.929, 5.737, 15.033], [7.181, 1.86, 20.234], [1.669, 7.124, 18.314]]}, "structure_after_r2SCAN": {"cell_angstrom": [10.5, 10.5, 29.0], "elements": "O Si Si Si O O O Si O O O Si Si O Si O Si Si Si O Si O O Si O O O Si Si O O O O O Si O O Si O O Si O O O O Si O O Si O O O O Si O Si O O O Si Si O O Si O O O O O O O O Hf O O Hf O O O O Hf O O Hf Hf O Hf O O O Hf O Hf O O O O O Hf O Hf O O O Hf O O Hf O O Hf Hf O O Hf O O O O Hf Hf O O O O Hf O Hf O O Hf O O O Hf O O O Hf O Hf O O Hf O O Tm Tm O Tm Tm C O O O O C O O O O Tm Tm O O", "tags": "111000111110010001101110010110011100010110000011001010110000011100100001212122111212211222111112212121112212111121222211221111222212112222221121111111111111111111111", "positions_angstrom": [[0.549, 6.56, 15.66], [6.315, 4.305, 12.532], [6.646, 7.022, 9.027], [1.159, 3.825, 5.871], [6.919, 7.622, 5.887], [6.469, 1.469, 6.108], [9.837, 4.4, 9.912], [8.123, 4.37, 10.1], [7.008, 8.968, 11.853], [7.477, 0.941, 10.998], [4.599, 9.746, 10.952], [8.874, 3.632, 6.196], [10.361, 4.846, 8.372], [9.994, 2.396, 12.35], [3.841, 4.795, 5.675], [1.033, 4.197, 7.458], [7.846, 0.888, 6.785], [7.066, 1.481, 9.564], [4.21, 0.321, 9.777], [4.77, 3.497, 5.276], [0.925, 6.466, 14.103], [10.269, 0.654, 10.381], [8.991, 10.456, 12.722], [8.081, 8.376, 6.77], [1.217, 0.791, 8.108], [7.755, 4.306, 11.672], [1.856, 8.238, 7.288], [2.106, 0.669, 15.564], [0.766, 10.313, 9.4], [8.982, 2.022, 6.49], [10.392, 9.069, 8.74], [1.333, 7.918, 13.463], [5.732, 7.448, 10.294], [4.572, 8.151, 12.815], [2.26, 1.358, 7.005], [3.602, 4.779, 7.274], [3.718, 9.927, 8.498], [7.399, 10.482, 12.293], [2.317, 4.683, 5.082], [7.564, 3.021, 9.456], [3.716, 3.105, 11.055], [7.567, 8.204, 8.33], [1.594, 2.268, 5.856], [10.159, 4.002, 5.245], [4.715, 6.122, 5.353], [6.066, 3.047, 6.159], [2.488, 4.291, 17.436], [5.507, 1.173, 9.312], [0.318, 7.854, 7.764], [0.245, 6.421, 8.537], [1.937, 9.75, 10.358], [8.157, 9.908, 6.229], [2.344, 3.562, 11.663], [4.162, 3.597, 8.216], [6.375, 0.525, 13.34], [5.504, 8.473, 11.529], [7.372, 3.883, 5.634], [3.384, 2.216, 7.817], [7.768, 0.681, 8.371], [3.17, 9.232, 7.122], [5.41, 7.195, 6.363], [3.941, 3.991, 9.71], [7.555, 5.752, 9.487], [10.217, 0.872, 11.997], [5.585, 6.609, 7.878], [2.811, 0.039, 6.228], [3.493, 1.496, 10.696], [9.612, 7.793, 6.643], [8.996, 4.578, 7.519], [4.389, 8.449, 6.431], [5.712, 3.369, 7.731], [6.527, 3.192, 13.746], [4.835, 0.757, 22.692], [10.178, 2.606, 19.221], [6.308, 0.758, 21.308], [3.834, 4.253, 18.979], [3.543, 9.515, 23.065], [8.828, 7.756, 21.113], [7.661, 9.535, 19.507], [7.67, 5.998, 19.474], [1.102, 2.629, 17.652], [8.831, 4.257, 21.114], [7.734, 0.675, 17.546], [4.836, 4.258, 22.695], [7.42, 6.01, 21.599], [10.463, 4.239, 17.342], [8.798, 7.759, 19.083], [6.303, 7.759, 21.305], [0.736, 2.507, 23.116], [0.736, 9.509, 23.118], [3.886, 0.801, 18.946], [5.834, 9.435, 15.67], [6.49, 2.572, 17.866], [2.44, 2.408, 19.282], [5.232, 4.196, 17.492], [3.582, 0.758, 21.107], [5.983, 9.506, 23.121], [4.912, 9.478, 18.994], [10.088, 4.257, 22.696], [2.422, 9.653, 19.422], [2.169, 6.012, 21.594], [10.639, 0.808, 17.68], [3.78, 4.004, 14.334], [7.726, 4.26, 17.594], [2.173, 2.51, 21.592], [1.052, 7.761, 21.303], [8.573, 8.075, 14.42], [7.423, 2.508, 21.601], [2.395, 5.972, 19.391], [8.335, 3.883, 14.859], [6.373, 5.933, 17.711], [1.245, 9.57, 17.788], [6.308, 4.259, 21.308], [10.131, 9.236, 18.871], [2.172, 9.51, 21.591], [1.057, 0.759, 21.302], [0.734, 6.009, 23.118], [5.981, 6.009, 23.121], [1.078, 9.875, 15.665], [9.127, 4.332, 18.96], [10.085, 7.758, 22.695], [8.834, 0.752, 21.115], [3.241, 0.348, 14.439], [5.237, 0.969, 17.312], [4.929, 6.012, 19.266], [9.091, 0.767, 19.003], [3.58, 4.26, 21.111], [10.09, 0.756, 22.694], [8.794, 6.01, 23.069], [8.796, 2.51, 23.07], [1.234, 5.884, 17.52], [3.54, 6.014, 23.064], [6.862, 2.406, 15.712], [4.991, 2.485, 19.326], [7.421, 9.508, 21.598], [3.576, 7.767, 21.109], [1.055, 4.26, 21.303], [3.544, 2.511, 23.064], [4.832, 7.76, 22.693], [5.984, 2.508, 23.121], [3.758, 7.67, 18.914], [7.56, 7.826, 17.548], [8.794, 9.507, 23.071], [6.409, 9.543, 17.616], [1.435, 2.109, 15.641], [6.644, 6.116, 15.724], [0.468, 4.146, 12.177], [5.292, 0.845, 15.038], [1.921, 5.156, 13.787], [2.687, 9.531, 12.383], [5.206, 7.439, 15.004], [3.176, 5.041, 14.418], [6.275, 5.797, 13.093], [2.72, 11.016, 17.151], [5.116, 3.512, 11.796], [0.91, 10.642, 12.817], [7.306, 3.205, 14.805], [10.157, 6.26, 18.75], [10.171, 5.861, 13.23], [4.936, 7.501, 17.245], [3.468, 6.137, 15.014], [10.186, 9.239, 14.15], [8.172, 6.104, 14.258], [7.717, 2.467, 19.476], [2.164, 7.766, 17.554]]}, "notes_on_the_results": {"known_limit": "Where our DFT code holds a lanthanide's 4f shell in the core, it uses pslibrary's PAW files with an added f projector. That projector was set by agreement with VASP, so a repeat in VASP isn't wholly independent. "}, "run_times": ["melt and quench of 2 cells with the learned potential PET-MAD, 64 runs (165 atoms): 2,733 to 6,020 s each on 4 vCPUs (AMD EPYC).", "r²SCAN relaxation in our DFT code, 126 runs (165 atoms): 150 to 1,183 s each on 16 vCPUs (AMD EPYC, Intel Xeon).", "HSE06 single point in our DFT code, 4 runs (165 atoms): 540 to 1,807 s each on 16 vCPUs (AMD EPYC, Intel Xeon)."]}